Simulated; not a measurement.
{"formula": "RbCaIrH6", "space_group": "F-43m", "property": "spin–orbit splittings at the band edges", "method": {"name": "r²SCAN with spin–orbit coupling", "program": "dft", "known_error": "In our tests on 11 semiconductors with no atom heavier than tellurium, r²SCAN's split-off energies were typically 5% under the measured ones (in Carrier and Wei, arXiv:cond-mat/0403409), while its gaps are usually too narrow, and its spin splittings have had only one test against measurement (Sakano et al., arXiv:1205.3005)."}, "notes": ["The bands, and so the gap, were made self-consistent with spin–orbit coupling, with no atom moved.", "The remaining notes are on the crystal's structure and ground state.", "The gap in r²SCAN is typically 20 to 30% too narrow, by our tests.", "With spin–orbit coupling a gap in r²SCAN is usually too narrow, so it needn't be nearer the real one than the gap without."], "caution": "The crystal's structure or ground state is in some doubt; see the notes after the results.", "structure": {"cell": {"a": 7.733}, "sites": [["Rb", "4a", 0, 0, 0], ["Ca", "4b", 0.5, 0.5, 0.5], ["Ir", "4c", 0.25, 0.25, 0.25], ["H", "24g", 0.0334, 0.25, 0.25]], "relaxed_in": "r²SCAN", "starting_structure": "a calculated one, made by putting other elements into a structure from the Materials Project or the Crystallography Open Database and relaxing it with the learned potential PET-OMat"}, "values": {"r²SCAN_gap_without_the_coupling_eV": 3.45, "r²SCAN_gap_with_the_coupling_eV": 3.15, "valence_top_at": "W", "conduction_bottom_at": "X", "valence_spin_splitting_meV": 470, "conduction_spin_splitting_meV": 0, "conduction_spin_splitting_coefficient_α_eV_Å": 0.1}, "ground_state": {"method": "r²SCAN", "program": "dft", "energy_above_hull_meV_per_atom": 70, "magnetic_order": "none"}, "notes_on_the_results": {"notes": ["Without the coupling, the valence edge at W has three levels within 222 meV. With it, the second pair of levels there lies 474 meV lower than the first, and the third 614 meV lower. The closest fit to one threefold level has a split-off energy of 544 meV, with the reverse of the coupling's sign in p orbitals. That doesn't count as a value, since without the coupling another level lies 805 meV lower, and the coupling here may be strong enough to mingle the two.", "Without the coupling, the conduction edge isn't a threefold level that lies clear of the other bands, so it gets no split-off energy.", "Spins at the valence edge: the next level's spin isn't opposed to the edge's. The edge and the nearest level with an opposed spin lie 474 meV apart. The edge is a valley away from the k-points at which time reversal makes them meet, so it has no linear coefficient.", "Spins at the conduction edge: the band's two branches lie within 1 meV of each other. Near X they part by 2αk, with a linear coefficient α of 0.10 eV Å across [1 0 0] and next to nothing along it. The spins turn the opposite way to k as k goes round the point, in Dresselhaus's pattern. Their component along any one axis makes up at most 50% of their squared length, with each direction of k weighted by its splitting squared. The points that are equivalent to it, or nearly, have other axes, and over them all the share is 33%. Rashba's pattern makes up 0% of the spins' squared length, with the same weights.", "The remaining notes are on the crystal's structure and ground state.", "The crystal lies 70 meV per atom above another structure of this formula, one from our own calculations in space group P2_1/m."]}, "run_times": {"this_property": ["r²SCAN+SOC single point with band energies (9 atoms, 5×5×5 k-mesh, with a search for the band edges over many further k-points): 7 s on 16 vCPUs (Intel Xeon)."]}}